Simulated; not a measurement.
{"formula": "BaIn2", "space_group": "Imma", "property": "shifts of the vibrations at Γ with pressure", "method": {"name": "harmonic modes at Γ, from force constants by perturbation theory in r²SCAN, in cells with 2% less and more volume, with the shape and atoms relaxed", "program": "The DFT code, with our own scripts for the modes and their slopes", "known_error": "In our only test on a metal, Sb, the slope was nearly twice the measured one, while in 14 insulators without moments, half of 62 measured slopes, all under 10 cm⁻¹ per GPa, were met within 0.4."}, "notes": ["A Grüneisen parameter is −d ln ν/d ln V, and a slope is that times the frequency over the bulk modulus, both at zero pressure and 0 K.", "In our tests, two codes' Grüneisen parameters differed by up to 0.15 for lines above 170 cm⁻¹, and mostly by up to 0.4 for those from 90 to 150, and none under 90 was compared. For a line near 90 cm⁻¹ that pressure softens fast, they were −5.9 and −4.4.", "In our tests on 20 non-magnetic metals in r²SCAN, 1.5 times the k-points along each axis changed the highest line's Grüneisen parameter by 3% or less in 18, and by 10 and 14% in the other two.", "The k-points can move a metal's low modes far: in our tests a denser mesh raised one by half in one metal, and made a large imaginary one real in another."], "caution": "Some of these results are doubtful; see the notes after them.", "values": {"highest_mode_slope_cm-1_per_GPa": 5.8, "highest_mode_gruneisen_parameter": 1.4, "least_gruneisen_parameter_of_modes_from_50_cm-1": 0.9, "modes": [{"frequency_cm-1": 62, "symmetry": "B3g", "allowed_in": "Raman", "gruneisen_parameter": 0.9, "slope_cm-1_per_GPa": 1.6, "kinetic_energy_and_motion": "In 70%, Ba 30%"}, {"frequency_cm-1": 63, "symmetry": "Ag", "allowed_in": "Raman", "gruneisen_parameter": 1.3, "slope_cm-1_per_GPa": 2.4, "kinetic_energy_and_motion": "Ba 79%, In 21%"}, {"frequency_cm-1": 73, "symmetry": "B1g", "allowed_in": "Raman", "gruneisen_parameter": 0.9, "slope_cm-1_per_GPa": 1.8, "kinetic_energy_and_motion": "In 100%"}, {"frequency_cm-1": 75, "symmetry": "B2g", "allowed_in": "Raman", "gruneisen_parameter": 1.9, "slope_cm-1_per_GPa": 4.1, "kinetic_energy_and_motion": "Ba 92%"}, {"frequency_cm-1": 81, "symmetry": "B2u", "allowed_in": "infrared", "gruneisen_parameter": 1.7, "slope_cm-1_per_GPa": 4.0, "kinetic_energy_and_motion": "Ba 52%, In 48%"}, {"frequency_cm-1": 82, "symmetry": "B3g", "allowed_in": "Raman", "gruneisen_parameter": 1.6, "slope_cm-1_per_GPa": 3.7, "kinetic_energy_and_motion": "In 50%, Ba 50%"}, {"frequency_cm-1": 82, "symmetry": "B1u", "allowed_in": "infrared", "gruneisen_parameter": 1.4, "slope_cm-1_per_GPa": 3.4, "kinetic_energy_and_motion": "In 55%, Ba 45%"}, {"frequency_cm-1": 94, "symmetry": "B3u", "allowed_in": "infrared", "gruneisen_parameter": 1.5, "slope_cm-1_per_GPa": 4.1, "kinetic_energy_and_motion": "Ba 63%, In 37%"}, {"frequency_cm-1": 104, "symmetry": "B1u", "allowed_in": "infrared", "gruneisen_parameter": 1.7, "slope_cm-1_per_GPa": 5.2, "kinetic_energy_and_motion": "In 83%, Ba 17%"}, {"frequency_cm-1": 105, "symmetry": "B2u", "allowed_in": "infrared", "gruneisen_parameter": 1.4, "slope_cm-1_per_GPa": 4.3, "kinetic_energy_and_motion": "In 89%"}, {"frequency_cm-1": 113, "symmetry": "Ag", "allowed_in": "Raman", "gruneisen_parameter": 1.7, "slope_cm-1_per_GPa": 5.7, "kinetic_energy_and_motion": "In 80%, Ba 20%"}, {"frequency_cm-1": 119, "symmetry": "B3g", "allowed_in": "Raman", "gruneisen_parameter": 1.7, "slope_cm-1_per_GPa": 6.0, "kinetic_energy_and_motion": "In 80%, Ba 20%"}, {"frequency_cm-1": 125, "symmetry": "Au", "allowed_in": "neither Raman nor infrared", "gruneisen_parameter": 1.8, "slope_cm-1_per_GPa": 6.3, "kinetic_energy_and_motion": "In 100%"}, {"frequency_cm-1": 137, "symmetry": "Ag", "allowed_in": "Raman", "gruneisen_parameter": 1.7, "slope_cm-1_per_GPa": 6.9, "kinetic_energy_and_motion": "In 99%"}, {"frequency_cm-1": 137, "symmetry": "B2g", "allowed_in": "Raman", "gruneisen_parameter": 1.4, "slope_cm-1_per_GPa": 5.8, "kinetic_energy_and_motion": "In 92%"}], "bulk_modulus_GPa": 34, "percent_change_of_axes_for_1_percent_of_volume": {"a": 0.33, "b": 0.31, "c": 0.37}}, "structure": {"cell": {"a": 5.28, "b": 8.61, "c": 8.606}, "sites": [["Ba", "4e", 0, 0.25, 0.0479], ["In", "8h", 0, 0.0686, 0.6609]], "relaxed_in": "r²SCAN", "starting_structure": "a calculated one from the Materials Project"}, "ground_state": {"method": "r²SCAN", "program": "dft", "energy_above_hull_meV_per_atom": 0, "magnetic_order": "none"}, "notes_on_the_results": {"notes": ["If it's really a metal, free electrons largely hide the infrared lines.", "A separate calculation of its harmonic spectrum, by frozen waves, found no imaginary mode at its own wavevectors.", "The remaining notes are on the crystal's structure and ground state.", "Learned potentials relaxed some other structures of this formula and put them higher, and DFT didn't calculate them, so one may still be lower."]}, "run_times": {"this_property": ["r²SCAN relaxation in a fixed cell, 4 runs (6 atoms, 500 k-points): from 26 s to 45 s (both of those: 3 steps) on 4 vCPUs (Intel Xeon), summing to 2.5 min.", "r²SCAN relaxation in a fixed cell, 2 runs (6 atoms, 500 k-points, 1 step): 6 to 8 s each on 16 vCPUs (Intel Xeon).", "r²SCAN DFPT Γ-point phonons with their ground state, 3 runs (6 atoms, 500 k-points): 4.8 to 7.0 min each on 16 vCPUs (Intel Xeon), summing to 18 min.", "Together these used 5.2 vCPU-hours."]}}